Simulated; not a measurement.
{"molecule": "Zn(allyl)", "what": "The cross section and rate for the ionisation of (allyl)zinc by electrons, with its polarisability, in the gas", "formula": "C3H5Zn", "ligands": {"allyl": "allyl"}, "about": "Each species is calculated as one molecule in vacuum, in its lowest form found. Molecules are chosen to fill series, and some have never been made.", "series": ["The ions of M(allyl), in the gas", "The ions of ZnX, in the gas"], "method": {"structure": "The lowest form found of the neutral, a doublet, from starts that the learned potential OrbMol-v2 proposed. It was relaxed in ωB97X-D3(BJ), in PySCF.", "cross_section": "The binary-encounter-Bethe (BEB) model of Kim and Rudd (Phys. Rev. A 50, 3954), a formula with no fitted constant, on the binding and kinetic energies of Hartree–Fock orbitals from PySCF 2.15.1. Those are in def2-TZVP. The level with the largest share (98%) of the orbital that ωB97X-D3(BJ)'s ion lacks is moved to ωB97M-V's vertical ionisation energy, as is any that lies above that, and the others keep Hartree–Fock's energies, which are often too deep. The rates depend strongly on those levels, so they're rougher than the peak. It's the total over all the ions that a collision gives, but leaves out excitation followed by autoionisation. Orbitals of like energies are listed together. Atoms beyond Ne have that basis uncontracted, and SBKJC core potentials, after Huo and Kim (Chem. Phys. Lett. 319, 576). Ionisation from those cores is left out.", "on_G₀W₀'s_levels": "The same sum, on ωB97X-D3(BJ)'s orbitals in that basis, with their binding energies from PySCF's G₀W₀ (density-fitted, by analytic continuation), and with no level moved. Each estimates a band of the photoelectron spectrum, without spin–orbit coupling, though beyond about 20 eV a real band often breaks up into satellites. Levels that DFT puts deeper than 40 eV only keep DFT's energies, and are marked so. A level's make-up is Löwdin's, in the free atoms' orbitals. Each spin has levels of its own, which only roughly stand for the ion's multiplets.", "dipole_and_polarisability": "ωB97M-V without its VV10 term, in PySCF, with all electrons in x2c-TZVPPall and diffuse functions. The polarisability is the electronic part alone, from the dipole in small static fields."}, "checks_against_measurements": ["On 13 measured peak cross sections of main-group molecules (etchants, CO2 and halides of Si, Ga, Ge and Sn), BEB on Hartree–Fock's levels is off by a mean of 1.54 Å² (20.6%), and it misses the limits that were set beforehand (20% in values, 50% in their differences, and 85% of those with the right sign). Its mean signed error is -9.8%, and its largest is 3.71 Å². Its differences between related molecules are 38% off, and 10 of the 11 that are clearly not zero have the right sign. On those 13, BEB on G₀W₀'s levels is off by 22.7%, and misses the limits too. On 7 more (alcohols, oxides of nitrogen and C2H2), which are too few to judge, the two are off by 12.5% and 20.6%, or 16.1% and 19.5% with a rough value for SiMe4.", "The rates, and the cross sections away from the peak, aren't checked.", "On 240 measured photoelectron bands up to 20 eV, of 50 small closed-shell molecules with no metal (matched in order), G₀W₀ is off by a mean of 0.24 eV (1.6%) and at most 1.0 eV, which passes the limit of 3% that was set beforehand. On 58 measured first bands of closed shells, many with heavy atoms, G₀W₀ is off by a mean of 0.15 eV (1.3%) and at most 0.5 eV, which passes the limit of 3% that was set beforehand. Radicals' aren't checked.", "On 16 measured polarisabilities (of hydrides, halides, three metallocenes and OsO4), ωB97M-V is off by a mean of 0.31 Å³ (3.6%), which passes the limit of 6% that was set beforehand, as do its trends. It had no case like this one, so this counts as unchecked."], "vertical_ionisation_energy_eV": {"ωB97M-V": 7.06, "PBE0-D3(BJ)": 7.02, "r²SCAN-D4": 7.12, "B2GP-PLYP-D3(BJ)": 6.96, "CCSD(T)": 7.02}, "Hartree–Fock_orbitals_[binding_eV,kinetic_eV,electrons]": [[7.4, 19.7, 1, "moved to the ionisation energy"], [8.1, 25.5, 1], [9.5, 26.2, 1], [11.9, 25.6, 1], [12.8, 30.1, 1], [13.3, 31.1, 2], [14.3, 32.3, 2], [15.8, 33.1, 2], [17.2, 29.0, 2], [20.2, 60.6, 2], [21.3, 293.3, 10], [24.4, 42.3, 1], [25.2, 42.4, 1], [28.8, 39.8, 2], [105.9, 151.1, 6], [158.2, 79.2, 2], [305.2, 435.9, 6]], "BEB_cross_section_Å²": {"8 eV": 0.194, "10 eV": 0.887, "12 eV": 1.63, "15 eV": 2.89, "20 eV": 5.07, "30 eV": 8.15, "50 eV": 10.5, "70 eV": 11.0, "100 eV": 10.6, "200 eV": 8.49, "500 eV": 5.2, "1000 eV": 3.25}, "its_peak": {"eV": 70, "Å²": 11.0}, "BEB_rate_coefficient_for_Maxwellian_electrons_m³_per_s": {"kT = 2 eV": {"value": 9.6e-16, "with_the_methods'_highest_and_lowest_ionisation_energies": [9.3e-16, 1e-15]}, "kT = 3 eV": {"value": 4.9e-15, "with_the_methods'_highest_and_lowest_ionisation_energies": [4.8e-15, 5e-15]}, "kT = 5 eV": {"value": 2.2e-14, "with_the_methods'_highest_and_lowest_ionisation_energies": [2.2e-14, 2.2e-14]}, "kT = 10 eV": {"value": 9e-14, "with_the_methods'_highest_and_lowest_ionisation_energies": [9e-14, 9.1e-14]}}, "on_G₀W₀'s_levels": {"G₀W₀_levels_[binding_eV,kinetic_eV,electrons,make-up]": [[7.1, 26.3, 1, "45% Zn 4s, 41% C 2p"], [8.6, 27.1, 1, "69% C 2p, 27% Zn 4s"], [9.3, 26.4, 1, "67% C 2p, 30% Zn 4s"], [11.4, 29.8, 1, "78% C 2p"], [12.3, 34.6, 2, "64% C 2p, 23% H 1s"], [12.5, 33.1, 1, "56% C 2p, 40% H 1s"], [13.2, 38.1, 2, "64% C 2p, 30% H 1s"], [14.5, 42.0, 2, "69% C 2p, 24% H 1s"], [15.8, 81.3, 2, "52% C 2p, 22% H 1s"], [16.6, 248.3, 2, "81% Zn 3d"], [16.6, 292.4, 6, "96% Zn 3d"], [16.7, 303.3, 2, "100% Zn 3d"], [18.4, 38.0, 2, "37% C 2p, 32% H 1s"], [21.6, 39.9, 2, "48% C 2s, 24% H 1s"], [24.7, 40.2, 2, "69% C 2s"], [90.1, 150.5, 6, "100% Zn 3p", "DFT's"], [137.3, 78.8, 2, "100% Zn 3s", "DFT's"], [279.3, 435.4, 6, "99% C 1s", "DFT's"]], "BEB_cross_section_Å²": {"8 eV": 0.151, "10 eV": 0.708, "12 eV": 1.41, "15 eV": 2.81, "20 eV": 5.22, "30 eV": 8.61, "50 eV": 11.2, "70 eV": 11.7, "100 eV": 11.4, "200 eV": 9.34, "500 eV": 5.81, "1000 eV": 3.66}, "its_peak": {"eV": 72, "Å²": 11.8}, "BEB_rate_coefficient_for_Maxwellian_electrons_m³_per_s": {"kT = 2 eV": 8.2e-16, "kT = 3 eV": 4.5e-15, "kT = 5 eV": 2.2e-14, "kT = 10 eV": 9.3e-14}, "agreement": "Its first level, at 7.11 eV, is 1% above ωB97M-V's vertical ionisation energy. Its peak is 7% above that on Hartree–Fock's levels, and its rate at kT = 3 eV is 8% below theirs."}, "in_ωB97M-V": {"dipole_moment_D": 0.54, "mean_polarisability_Å³": 12.9}, "atoms_in_ωB97X-D3(BJ)_Å": "Zn 0.000 0.000 0.000; C -0.592 1.971 0.285; C -0.086 2.800 -0.828; C 1.034 3.525 -0.814; H -0.170 2.247 1.254; H -1.681 1.937 0.343; H -0.675 2.782 -1.744; H 1.662 3.580 0.071; H 1.350 4.093 -1.682", "run_times": ["ωB97X-D3(BJ) relaxations of a neutral species, with its vibrations, and its single points in four functionals and with spin–orbit coupling, and its ions at that structure, its Hartree–Fock orbitals and its dipole in small fields, in PySCF (9 atoms): 634 s on 4 vCPUs (AMD EPYC).", "ωB97X-D3(BJ) single points of a neutral and its cation, with the neutral's Hartree–Fock orbitals and G0W0 levels, in PySCF (9 atoms): 47 s on 4 vCPUs (AMD EPYC)."]}